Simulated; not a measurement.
{"formula": "Sr2Ti2Sb2OF2", "space_group": "I4/mmm", "property": "a calculation that gave no result", "of": {"calculation": "magnetocrystalline anisotropy", "settings": {"functional": "r2SCAN", "self-consistent": false}}, "method": {"name": "magnetocrystalline anisotropy, for the crystal as relaxed in r²SCAN", "program": "dft"}, "notes": ["The remaining notes are on the crystal's structure and ground state.", "Without a U, r²SCAN can turn an insulating oxide or halide with moments into a metal.", "r²SCAN can give a metal moments that are too large, or that the real one lacks, and can choose the wrong order."], "caution": "The crystal's structure or ground state is in some doubt; see the notes after the results.", "structure": {"cell": {"a": 4.118, "c": 20.982}, "sites": [["Sr", "4e", 0, 0, 0.1838], ["Ti", "4c", 0, 0.5, 0], ["Sb", "4e", 0, 0, 0.4042], ["O", "2a", 0, 0, 0], ["F", "4d", 0, 0.5, 0.25]], "relaxed_in": "r²SCAN", "starting_structure": "a calculated one from the Materials Project"}, "ground_state": {"method": "r²SCAN", "program": "dft", "energy_above_hull_meV_per_atom": 0, "magnetic_order": "antiferromagnetic"}, "notes_on_the_results": {"notes": ["The anisotropy is not settled, since the spins' response to spin–orbit coupling could not be solved.", "The remaining notes are on the crystal's structure and ground state.", "In its magnetic order, a distortion strains the crystal by up to 0.6% and shifts atoms by up to 0.05 Å, which is averaged out in the structure that is given."]}, "run_times": {"this_calculation": ["r²SCAN single point with force-theorem magnetic anisotropy, stopped by an error (18 atoms, 135 k-points, spin-polarised): 5.2 min on 16 vCPUs (AMD EPYC)."]}}